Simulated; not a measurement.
{"formula": "SrCu2GaSi", "space_group": "Imm2", "property": "relaxed structure and formation energy", "method": {"name": "r²SCAN", "program": "dft", "known_error": "On alloys and other crystals with few anions or none in our tests, it missed measured formation enthalpies by 0.05 eV per atom and volumes by 1.5% on average."}, "notes": ["A learned potential took the relaxation's first steps, and DFT finished it. No distortion of lower symmetry was looked for, except any that an order of spins or orbitals brings, so the crystal may be unstable against one.", "The hull is built from a list of measured and predicted phases of these elements, in the same method. Most of those were relaxed by a learned potential and then loosely by DFT, which in a few left the potential's cell as it was.", "In our tests the cohesive energies of 22 transition metals missed by 0.4 eV per atom on average, and a compound carries its elements' errors in proportion.", "The states at the Fermi level are averaged over about 0.1 eV.", "A label such as Cu1 counts that element's sites, in the structure's order.", "Our list of phases has no other structure of this formula, so none was compared."], "structure": {"cell": {"a": 4.154, "b": 4.206, "c": 10.347}, "sites": [["Sr", "2a", 0, 0, 0], ["Cu", "2a", 0, 0, 0.3866], ["Cu", "2b", 0, 0.5, 0.7376], ["Ga", "2b", 0, 0.5, 0.2591], ["Si", "2a", 0, 0, 0.6199]], "relaxed_in": "r²SCAN", "before_relaxation": {"source": "a calculated one from the Alexandria database", "space_group": "Imm2", "cell": {"a": 4.184, "b": 4.219, "c": 10.505}, "sites": [["Sr", "2a", 0, 0, 0], ["Cu", "2a", 0, 0, 0.3879], ["Cu", "2b", 0, 0.5, 0.7368], ["Ga", "2b", 0, 0.5, 0.2566], ["Si", "2a", 0, 0, 0.6179]]}}, "values": {"formation_energy_eV_per_atom": -0.298, "energy_above_hull_meV_per_atom": 82, "cohesive_energy_eV_per_atom": 3.72, "band_gap_eV": 0.0, "states_at_fermi_level_per_eV_per_atom": 0.36, "unenhanced_sommerfeld_coefficient_mJ_per_K2_per_mol_of_atoms": 0.85, "density_g_per_cm3": 5.74, "volume_Å3_per_atom": 18.08, "magnetic_order": "none", "dimensions_of_bonding": 3, "is_polar": true, "nearest_neighbours_Å": {"Cu–Si": 2.41, "Cu–Ga": 2.48, "Sr–Cu": 3.18}, "neighbours": {"Sr": "8 Cu (4 at 3.18, 2 at 3.22 and 2 at 3.43 Å), 4 Si at 3.21 Å and 4 Ga (2 at 3.24 and 2 at 3.41 Å)", "Cu1": "1 Si at 2.41 Å, 2 Ga at 2.48 Å, 2 Cu at 2.59 Å and 4 Sr at 3.18 Å", "Cu2": "2 Si at 2.43 Å, 2 Cu at 2.59 Å, 4 Ga at 2.96 Å and 4 Sr (2 at 3.22 and 2 at 3.43 Å)", "Ga": "6 Cu (2 at 2.48 and 4 at 2.96 Å), 2 Si at 2.53 Å and 4 Sr (2 at 3.24 and 2 at 3.41 Å) [distorted cuboctahedron]", "Si": "3 Cu (1 at 2.41 and 2 at 2.43 Å), 2 Ga at 2.53 Å and 4 Sr at 3.21 Å"}, "lowest_mixture_of_other_formulas": [{"formula": "SrGa2", "space_group": "P6/mmm", "share_of_atoms": 0.3, "formation_energy_eV_per_atom": -0.602, "structure_is_from": "the Materials Project"}, {"formula": "SrCu9Si4", "space_group": "I4/mcm", "share_of_atoms": 0.28, "formation_energy_eV_per_atom": -0.243, "structure_is_from": "the Materials Project"}, {"formula": "Sr2CuSi3", "space_group": "Fmmm", "share_of_atoms": 0.24, "formation_energy_eV_per_atom": -0.549, "structure_is_from": "OQMD"}, {"formula": "Cu", "share_of_atoms": 0.18}], "energy_above_that_mixture_meV_per_atom": 82}, "notes_on_the_results": {"notes": ["The formation energy is relative to fcc Sr (ferromagnetic in r²SCAN, unlike the real metal; the moments lower it by about 8 meV per atom), fcc Cu, α-Ga and diamond Si.", "No lower state came from starting with parallel spins."]}, "run_times": {"relaxation_and_ground_state": ["The learned potential PET-MAD, first guess at the structure, which DFT may not use (5 atoms): 13 s on 4 vCPUs (AMD EPYC).", "r²SCAN single point, 5 runs (5 atoms): from 12 s (432 k-points, light settings) to 49 s (120 k-points, spin-polarised) on 4 vCPUs, summing to 2.3 min.", "r²SCAN relaxation (5 atoms, 400 k-points, 5 steps): 74 s on 4 vCPUs (Intel Xeon).", "r²SCAN single point with band energies (5 atoms, 480 k-points, bands at 363 k-points): 78 s on 4 vCPUs (Intel Xeon).", "Together these used 20 vCPU-minutes."]}}